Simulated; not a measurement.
{"formula": "ZnMo2O7", "space_group": "P2_1", "property": "point defect", "of": {"defect": "Mo vacancy", "site_is_one_of": [["Mo", "2a", 0.3249, 0.4749, 0.8893], ["Mo", "2a", 0.3853, 0.6155, 0.3385]]}, "method": {"name": "r²SCAN supercell at one k-point, searched from several starting structures in PBEsol, corrected for its size, and set against HSE06's band edges", "program": "VASP 6.6.1, with our DFT code for the band edges and the permittivity, and pydefect 0.10.1 for the correction"}, "notes": ["Charges from +4 to −6 were calculated, in a supercell of 60 atoms whose images lie 9.8 Å apart. There, at one mean-value k-point, away from Γ, VASP relaxed 83 defect structures with PBEsol, and then, with r²SCAN, the best at each charge that the defect held. A relaxation stops, often at its first step in the second functional, once it is predicted to gain under 4 meV more in the first or 8 meV in the second, and that gain is counted. One that runs out of steps may have up to 50 meV left. The size correction (after Kumagai and Oba) uses a static permittivity of 6.3 to 8.3 by axis.", "Only the nearest neighbours are listed, so longer bonds may be left out.", "The remaining notes are on the crystal's structure and ground state.", "In a wide-gap oxide of Ti, V, Nb, Ta, Mo or W, the gap in r²SCAN is typically 0 to 15% below the measured edge of absorption, by our tests."], "caution": "Some of these results are doubtful; see the notes after them.", "structure": {"cell": {"a": 5.303, "b": 8.843, "c": 7.757, "beta": 84.76}, "sites": [["Zn", "2a", 0.148, 0, 0.3988], ["Mo", "2a", 0.3249, 0.4749, 0.8893], ["Mo", "2a", 0.3853, 0.6155, 0.3385], ["O", "2a", 0.0248, 0.5058, 0.8195], ["O", "2a", 0.1965, 0.4894, 0.4658], ["O", "2a", 0.2543, 0.7882, 0.409], ["O", "2a", 0.3099, 0.0889, 0.5983], ["O", "2a", 0.4023, 0.2853, 0.8654], ["O", "2a", 0.3266, 0.5333, 0.1191], ["O", "2a", 0.4558, 0.0772, 0.244]], "relaxed_in": "r²SCAN", "starting_structure": "a calculated one from the Alexandria database"}, "values": {"stable_charges": null, "transition_levels": null, "formation_energy_with_fermi_level_at_valence_band_top_eV": null, "formation_energy_with_fermi_level_in_mid_gap_eV": null}, "ground_state": {"method": "r²SCAN", "program": "our DFT code", "energy_above_hull_meV_per_atom": 52, "magnetic_order": "none"}, "notes_on_the_results": {"notes": ["The band edges are HSE06's, by our DFT code, 4.9 eV apart. Aligned by the mean electrostatic potential, HSE06's valence-band top lies 0.84 eV below r²SCAN's, and its conduction-band bottom 0.35 eV above r²SCAN's, whose gap is 3.66 eV with the supercell's settings. Unless it is said below, a deep level stays put while those edges move, so its depth changes by that edge's shift.", "The defect's levels aren't settled, since at a charge of +4, +2, −4, −5 and −6 the whole cell rearranged. Started from the same rearrangement, the perfect supercell gains nothing that matters in PBEsol, so the rearrangement is the defect's own, and reaches too far for this cell.", "The study goes on without counting those runs of the defect, so none of the numbers below is settled. That leaves no calculated state at a charge of +4, −4, −5 and −6, though one there may be stable. It may lie far lower, so any formation energy below may be far too high, and any charge beyond those that were calculated is a guess. As the Fermi level rises through the gap, the defect's charge goes from +3 to +1, then −1, then −3. (+3/+1) lies 0.20 eV above the valence-band top and 4.65 eV below the conduction-band bottom. It takes more than one electron at once (negative U), and there the charge +2 lies 0.43 eV higher. (+1/−1) lies 2.83 eV above the valence-band top and 2.03 eV below the conduction-band bottom. It takes more than one electron at once (negative U), and there the charge 0 lies 0.55 eV higher. (−1/−3) lies 3.51 eV above the valence-band top and 1.34 eV below the conduction-band bottom. It takes more than one electron at once (negative U), and there the charge −2 lies 0.57 eV higher.", "At a charge of −3, with one unpaired electron and 94% of the atoms' spin on two O, one O atom nearby moves 1.8 Å, and then has 1 O at 1.33 Å, while 3 other O atoms move 1.0 to 1.4 Å. At a charge of −1, with one unpaired electron and 97% of the atoms' spin on four O, one O atom nearby moves 1.9 Å away from the site, and then has 2 Mo at 1.98 to 2.08 Å and 1 O at 2.06 Å, while 3 other O atoms move 1.0 to 1.3 Å, and two O have formed a bond of 1.22 Å. At a charge of +1, with one unpaired electron and 98% of the atoms' spin on four O, one O atom nearby moves 2.4 Å, into the empty site, and then has 1 O at 1.34 Å, while 3 other O atoms move 1.5 to 2.1 Å, and 4 atoms have between them formed 2 O–O bonds of 1.22 to 1.34 Å. At a charge of +3, with one unpaired electron and 92% of the atoms' spin on four O, one O atom nearby moves 1.9 Å, into the empty site, and then has 2 O at 1.28 Å, while one other O atom moves 1.1 Å, and 5 atoms have between them formed 3 O–O bonds of 1.28 to 1.33 Å.", "Formation energy, not settled: 5.07 eV with the Fermi level in mid-gap (2.24 eV at the valence-band top and 0.76 eV at the conduction-band bottom), under the conditions of growth that favour the defect most, with a chemical potential, counted from the element at 0 K, of −4.98 eV for Mo, in equilibrium with O₂ gas at 1000 K and 1 bar and solid MoO₃ from the Materials Project. Under the conditions that favour it least, it costs 0.36 eV more. These energies put the crystal 52 meV per atom above its competing phases of other formulas, so it is taken as level with them, which narrows the chemical potentials' range or fixes them.", "At a charge of +3 the defect can capture an electron from the conduction-band bottom, which frees 4.22 eV. Its luminescence isn't settled, since its levels aren't, so these numbers are only for information. The atoms then move, by 3.8 amu^½ Å in mass-weighted distance, and give 1.00 eV to phonons, so the emission peaks at 3.23 eV. Of that relaxation, 0.26 eV is the correction for the cell's size, mostly for the ions' polarisation beyond it. The motion and its forces are only those within the cell. By the forces that set off that motion, the phonons' mean energy is 82 meV, and so the Huang–Rhys factor is 12. That makes the band 0.67 eV wide at half its height in the cold, and 0.70 eV at 300 K. The two states' parabolas cross 2.6 eV up, which is the classical barrier to capture without light. Any error in HSE06's gap passes into these energies. This capture is at the level (+3/+2), 0.63 eV above the valence-band top and 4.22 eV below the conduction-band bottom. That isn't among the levels above, since the state at a charge of +2 misses being stable by 0.43 eV where it comes nearest. In that state, one O atom nearby moves 2.0 Å, into the empty site, and then has 2 O at 1.28 Å, while one other O atom moves 1.1 Å, and 5 atoms have between them formed 3 O–O bonds of 1.28 to 1.46 Å.", "At a charge of +4, +3, +2, 0, −2, −4, −5 and −6 at least one starting structure didn't settle, or rearranged the whole cell, and is left out. It didn't settle on every site, so a lower one may have been missed. At a charge of −4 or above, the vacancy's holes can bond the anions around it in many ways. So further starting structures brought those anions together, or moved one towards the empty site. The most promising new structures, if any, were also relaxed in r²SCAN, and count where it finds them clearly lower. A still lower one isn't ruled out. That near the valence-band top, and at so high a charge, (+3/+1) may not lie in the gap at all, given the error of the correction for the cell's size.", "These further numbers aren't settled. States at a charge of +4, +2, −4, −5 and −6 aren't counted, since the whole cell rearranged. If they are counted, then by r²SCAN's own states, at +4, +3, +2, +1, 0, −1, −2, −3, −4, −5 and −6, (+2/+1) lies 0.90 eV above the valence-band top, (−3/−4) lies 1.14 eV below the conduction-band bottom, the uncounted state at a charge of +4 misses being stable by 0.07 eV, the uncounted state at a charge of −5 misses being stable by 0.88 eV and the uncounted state at a charge of −6 misses being stable by 2.42 eV. A carrier in a wide orbital is counted from its band edge there, and moves with it from r²SCAN to HSE06. The energy of so spread an electron depends on the cell. At its one k-point, the perfect crystal's lowest empty level lies 0.04 eV above the conduction-band bottom.", "The remaining notes are on the crystal's structure and ground state.", "The crystal's relaxation moved far from the starting structure."], "on_the_method": {"known_error": "This sort of defect wasn't checked systematically, but donors' levels deeper than 0.1 eV were 0.4 eV from measured ones on average, and anion vacancies' 0.6 eV; formation energies were 0.5 eV off for Schottky and Frenkel pairs, nearly all in halides, and a like calculation of neutral oxygen vacancies was 0.8 eV off."}}, "run_times": {"this_property": ["Our DFT code, r²SCAN single point (20 atoms, 36 k-points): 18 s on 4 vCPUs (AMD EPYC).", "Our DFT code, HSE06 single point with band energies (20 atoms, 20 k-points, bands at 4 k-points): 2.8 min on 16 vCPUs (Intel Xeon).", "Our DFT code, r²SCAN single point with band energies (20 atoms, 60 k-points, bands at 4 k-points): 26 s on 4 vCPUs (AMD EPYC).", "Our DFT code, r²SCAN DFPT Γ-point phonons, permittivity and Born charges with their ground state (20 atoms, 36 k-points, further k-points of its own for the field's response): 78 s on 16 vCPUs (AMD EPYC).", "pydefect, finite-size charge corrections, 96 runs: 2 to 4 s each on 4 vCPUs, summing to 3.9 min.", "Its runs, timed or not, include those on the perfect crystal, and any on an element, but not those behind its hull of competing phases."]}}